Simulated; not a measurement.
{"formula": "SrLaMgTaO6", "space_group": "Pc", "property": "spin–orbit splittings at the band edges", "method": {"name": "r²SCAN with spin–orbit coupling", "program": "dft", "known_error": "In our tests on 11 semiconductors with no atom heavier than tellurium, r²SCAN's split-off energies were typically 5% under the measured ones (in Carrier and Wei, arXiv:cond-mat/0403409), while its gaps are usually too narrow, and its spin splittings have had only one test against measurement (Sakano et al., arXiv:1205.3005)."}, "notes": ["The bands, and so the gap, were made self-consistent with spin–orbit coupling, with no atom moved.", "The remaining notes are on the crystal's structure and ground state.", "In a wide-gap oxide of Ti, V, Nb, Ta, Mo or W, the gap in r²SCAN is typically 0 to 15% below the measured edge of absorption, by our tests."], "values": {"r²SCAN_gap_without_the_coupling_eV": 4.64, "r²SCAN_gap_with_the_coupling_eV": 4.6, "valence_top_at": "Γ", "conduction_bottom_at": "Γ", "valence_spin_splitting_meV": 0, "valence_spin_splitting_coefficient_α_eV_Å": "under 0.05", "conduction_spin_splitting_meV": 0, "conduction_spin_splitting_coefficient_α_eV_Å": "under 0.05"}, "structure": {"cell": {"a": 5.629, "b": 5.666, "c": 9.751, "beta": 125.24}, "sites": [["Sr", "2a", 0, 0.2248, 0], ["La", "2a", 0.4856, 0.2854, 0.4982], ["Mg", "2a", 0.2448, 0.248, 0.7501], ["Ta", "2a", 0.7448, 0.247, 0.2497], ["O", "2a", 0.0004, 0.4804, 0.7882], ["O", "2a", 0.068, 0.0427, 0.2914], ["O", "2a", 0.4407, 0.4652, 0.2169], ["O", "2a", 0.5013, 0.0345, 0.7092], ["O", "2a", 0.5651, 0.2691, 0.0067], ["O", "2a", 0.9074, 0.2355, 0.4943]], "relaxed_in": "r²SCAN", "starting_structure": "a calculated one from the Materials Project"}, "ground_state": {"method": "r²SCAN", "program": "dft", "energy_above_hull_meV_per_atom": 0, "magnetic_order": "none"}, "notes_on_the_results": {"notes": ["Without the coupling, neither edge is a threefold level that lies clear of the other bands, so no split-off energy is given.", "Spins at the valence edge: the band's two branches lie within 1 meV of each other. Near Γ they have no splitting that is linear in k, or one with a coefficient under 0.05 eV Å. The fit gives about 0.033, which is too small to be resolved here.", "Spins at the conduction edge: the band's two branches lie within 1 meV of each other. Near Γ they have no splitting that is linear in k, or one with a coefficient under 0.05 eV Å. The fit gives about 0.043, which is too small to be resolved here."]}, "run_times": {"this_property": ["r²SCAN+SOC single point with band energies (20 atoms, 36 k-points, with a search for the band edges over many further k-points): 87 s on 16 vCPUs (AMD EPYC)."]}}